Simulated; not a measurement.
{"formula": "NbAs", "space_group": "I4_1md", "property": "Seebeck coefficient against doping and temperature", "of": {"carriers": "electrons"}, "method": {"name": "Boltzmann equation at a constant relaxation time, on HSE06's bands with spin–orbit coupling, as our own script fitted them to its levels and r²SCAN's", "program": "Our DFT code and BoltzTraP2 26.3.1", "known_error": "In our tests on five undoped semimetals at 300 K, it had the wrong sign in two, and missed the measured coefficients by 8 to 79 μV/K, while it gave another, Fe₂VAl, a false gap of about 1 eV. Our only test on a doped crystal whose bands overlap by over 0.1 eV in r²SCAN was Cu₃SbSe₄, which is really a semiconductor, and there it missed measured coefficients by up to 370 μV/K."}, "notes": ["BoltzTraP2 interpolated the bands from 710 k-points that symmetry leaves distinct, and misses further points near the edges by about 3 meV.", "Each mass is that of one parabolic band with as many electrons and the same conductivity or Seebeck coefficient. Those are of the electrons alone, and count the undoped crystal's own among them.", "The values without an axis are for grains of all orientations side by side.", "While one sign of carrier conducts, the coefficient depends on how the relaxation time changes with energy, and not on its length. The second set of values has scattering in proportion to the density of states, which in doped crystals missed measurements by more, nearly always falling short, and sometimes had the wrong sign. Among undoped semimetals it had the measured sign in CoSi, NbP, NbAs and TaAs, but on r²SCAN's bands not in Fe₂VAl.", "Doping only moves the Fermi level in the static crystal's bands, which is crude at 10²¹ per cm³. Phonon drag and polarons are left out, and whether the crystal can be so doped or so heated isn't calculated."], "caution": "Some of these results are doubtful; see the notes after them.", "values": {"net_doping_per_cm3": [1e+18, 1e+19, 1e+20, 1e+21], "seebeck_coefficient_microvolt_per_K": {"300 K": [-2, -20, -93, -47], "600 K": [-1, -7, -58, -87], "900 K": [-4, -7, -30, -102]}, "seebeck_coefficient_with_scattering_by_density_of_states_microvolt_per_K": {"300 K": [39, 36, 9, 3], "600 K": [31, 31, 31, 10], "900 K": [24, 24, 26, 19]}, "seebeck_coefficient_by_axis_microvolt_per_K": {"a": {"300 K": [-4, -21, -91, -45], "600 K": [-1, -6, -56, -83], "900 K": [-1, -4, -27, -97]}, "c": {"300 K": [9, -12, -107, -56], "600 K": [-5, -11, -68, -105], "900 K": [-23, -25, -52, -130]}}, "conductivity_over_relaxation_time_1e18_per_ohm_m_s": {"300 K": [16, 16, 25, 100], "600 K": [31, 31, 33, 90], "900 K": [46, 46, 47, 83]}, "conductivity_over_relaxation_time_by_axis_1e18_per_ohm_m_s": {"a": {"300 K": [21, 21, 33, 130], "600 K": [40, 40, 43, 120], "900 K": [60, 60, 61, 110]}, "c": {"300 K": [5.4, 5.5, 8.6, 42], "600 K": [12, 12, 12, 39], "900 K": [18, 18, 19, 38]}}, "undoped_seebeck_coefficient_microvolt_per_K": {"300 K": -1, "600 K": -1, "900 K": -4}, "undoped_seebeck_coefficient_with_scattering_by_density_of_states_microvolt_per_K": {"300 K": 40, "600 K": 31, "900 K": 24}, "undoped_seebeck_coefficient_by_axis_microvolt_per_K": {"a": {"300 K": -2, "600 K": 0, "900 K": -1}, "c": {"300 K": 11, "600 K": -4, "900 K": -22}}, "undoped_conductivity_over_relaxation_time_1e18_per_ohm_m_s": {"300 K": 16, "600 K": 31, "900 K": 46}, "undoped_conductivity_over_relaxation_time_by_axis_1e18_per_ohm_m_s": {"a": {"300 K": 21, "600 K": 40, "900 K": 60}, "c": {"300 K": 5.5, "600 K": 12, "900 K": 18}}, "undoped_carriers_of_each_sign_per_cm3": {"300 K": 2.6e+19, "600 K": 8.5e+19, "900 K": 1.9e+20}, "fermi_level_above_the_conduction_band_bottom_eV": {"300 K": [0.02, 0.03, 0.07, 0.21], "600 K": [0.0, 0.01, 0.04, 0.19], "900 K": [-0.01, -0.01, 0.01, 0.16]}, "conductivity_mass_in_electron_masses": {"300 K": [0.12, 0.12, 0.14, 0.28], "600 K": [0.19, 0.19, 0.2, 0.32], "900 K": [0.28, 0.28, 0.29, 0.37]}, "seebeck_mass_in_electron_masses": {"300 K": [1.1, 1.1, 1.2, 1.6], "600 K": [1.4, 1.4, 1.4, 1.6], "900 K": [1.6, 1.6, 1.6, 1.7]}, "highest_power_factor_over_relaxation_time_1e10_W_per_m_K2_s": {"300 K": 31, "600 K": 69, "900 K": 86}, "doping_at_that_power_factor_per_cm3": {"300 K": 3e+20, "600 K": 8e+20, "900 K": 1e+21}, "seebeck_coefficient_at_that_power_factor_microvolt_per_K": {"300 K": -81, "600 K": -94, "900 K": -102}, "with_a_coefficient_of_at_least_100_microvolt_per_K": {"highest_power_factor_over_relaxation_time_1e10_W_per_m_K2_s": {"600 K": 67}, "doping_at_that_power_factor_per_cm3": {"600 K": 6e+20}, "seebeck_coefficient_at_that_power_factor_microvolt_per_K": {"600 K": -101}}, "overlap_of_these_bands_eV": 0.11}, "structure": {"cell": {"a": 3.458, "c": 11.763}, "sites": [["Nb", "4a", 0, 0, 0], ["As", "4a", 0, 0, 0.4178]], "relaxed_in": "r²SCAN", "starting_structure": "a measured one from the Crystallography Open Database"}, "ground_state": {"method": "r²SCAN", "program": "our DFT code", "energy_above_hull_meV_per_atom": 0, "magnetic_order": "none"}, "notes_on_the_results": {"notes": ["The bands are r²SCAN's, corrected by a fit to HSE06's own levels at 66 k-points. Near the edges the fit misses a point that is left out of it by about 14 meV, on average.", "The bands have an overlap of 0.11 eV, against an overlap of 0.11 eV in r²SCAN with spin–orbit coupling. A narrow gap or an overlap can change much with the method, and these results with it.", "Within 0.3 eV of their bottom, the conduction bands have minima at a point near k = (0.51, 0, 0.01) (4 valleys, with one spin), at a point near k = (0.51, 0, 0.12) (4 valleys, with one spin, 0.03 eV higher), at a point near k = (0.23, 0.23, 0) (4 valleys, with one spin, 0.11 eV higher) and at a point near k = (0.22, 0.22, 0) (4 valleys, with one spin, 0.14 eV higher). Here k is in the reciprocal axes of the conventional cell. Valleys with a barrier of under 15 meV between them count as one. Where the coupling parts the spins, a valley that is named for a point may lie beside it.", "If the real crystal has a gap, even HSE06 may leave it too narrow or closed, since the structure was relaxed without one, which can move the bonds that set it.", "The undoped crystal's own electrons and holes change the coefficient by 10 μV/K or more up to 10²⁰ per cm³ at 300 K, up to 10²⁰ at 600 K and up to 10²¹ at 900 K, and the second set's often at heavier doping and lower temperature too. Those values hang on the overlap, and on giving electrons and holes the same relaxation time.", "The undoped values hang on the overlap, and the coefficient above all on the assumption that electrons and holes have the same relaxation time. At 300, 600 and 900 K the two sets disagree even in its sign, so the bands alone don't settle it.", "The highest power factor is sought among the dopings of 10¹⁷ to 10²¹ per cm³ that give the coefficient the carriers' own sign, and leave the Fermi level within 0.5 eV of the overlap. At 900 K it is still rising at one of those limits. At 300 and 600 K its coefficient is under 100 μV/K in size, so the carriers' own conduction of heat would leave a poor thermoelectric.", "The remaining notes are on the crystal's structure and ground state.", "Only estimates put some other structures of this formula higher, so one may still be lower. They rest partly on a stored DFT result in ABINIT's r²SCAN, shifted by a fit to the scale of our DFT code's r²SCAN, and partly on a structure that a learned potential relaxed, and DFT didn't.", "The ground state's bands, in r²SCAN, touch or overlap only slightly, and that functional can close a real gap."]}, "run_times": {"this_property": ["Our DFT code, r²SCAN+SOC single point with band energies, 7 runs (4 atoms, 800 k-points): from 17 s (bands at 60 k-points) to 48 s (bands at 126 k-points) on 16 vCPUs (Intel Xeon), summing to 2.9 min.", "Our DFT code, r²SCAN+SOC single point with band energies, 3 runs (4 atoms, 800 k-points): from 35 s (bands at 9 k-points) to 37 s (bands at 32 k-points) on 4 vCPUs (Intel Xeon), summing to 1.8 min.", "Gaussian-process model of a hybrid's correction to the bands, 4 runs: 4 to 6 s each on 4 vCPUs, summing to 18 s.", "Our DFT code, HSE06+SOC single point with band energies, 3 runs (4 atoms, 147 k-points, light settings): from 3.3 min to 4.3 min (both of those: bands at 14 k-points) on 16 vCPUs (Intel Xeon), summing to 12 min.", "BoltzTraP2, band interpolation and Boltzmann transport (4 atoms, 8 bands, 710 irreducible k-points): 39 s on 4 vCPUs (Intel Xeon).", "BoltzTraP2, band interpolation and search for valleys (4 atoms, 8 bands, 710 irreducible k-points): 37 s on 4 vCPUs (AMD EPYC).", "Together these used 4.1 vCPU-hours."]}}